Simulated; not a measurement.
{"formula": "Fe2O3", "space_group": "Pna2_1", "property": "lattice thermal conductivity", "of": {"temperature_K": 600}, "method": {"name": "the phonons' Boltzmann equation with three-phonon, four-phonon and isotope scattering but none by spins, and wave-like tunnelling between branches, on forces from r²SCAN+U", "program": "The DFT code, phono3py 4.13 and FourPhonon 1.3, with our own scripts for the force constants", "known_error": "In our test of r²SCAN near 300 K on 7 crystals with such strongly damped phonons, it was typically a factor of 1.4 from the measured value, and mostly too low. None of those was a metal or a magnet, or held hydrogen."}, "notes": ["The conductivity is a mean over directions, for the perfect lattice as it is at 0 K, whether or not that survives to this temperature.", "The force constants were fitted to the forces in 70 randomly displaced supercells, with Born charges found by perturbation theory with PBEsol+U, on the crystal as relaxed in that, with a U of 3.5 eV on Fe.", "The forces are those of the ferrimagnetic state that was calculated, at 0 K. Heat that the spins carry is left out, and so is their scattering of phonons. That scattering would lower the lattice's part, above all where the spins are disordered. In our test at 300 K, MnF₂, MnO and MnTe, and NiO and Fe₂O₃ with a U, came out at 0.7 to 1.4 times their measured conductivities, but Cr₂O₃ at 3.4 times.", "The strongest bonds set the cubic forces' share, which says little of a loosely held atom.", "The carriers' medians are weighted by the heat that each mode carries, and that of the free path needn't be the product of the other two. These medians follow whichever modes still carry the heat, so more scattering can raise them.", "Branches are counted from the lowest at each wavevector.", "The phonons' mesh has 105 wavevectors, and a listed mode's share of the heat is that of all its equivalent wavevectors together. The modes nearest Γ also stand for the longer waves that the mesh misses, so their shares, and those of the lowest frequencies, depend on the mesh. The four-phonon rates are sampled at random, so the lifetime and share of a mode that is scattered mostly that way can be far off.", "Tunnelling between branches is in the conductivity, and is left out of the shares of the heat and of the medians.", "An element's sites are numbered in the order in which the structure lists them.", "The heat capacity and the diffusivity too are the vibrations' alone.", "Wavevectors q are in the reciprocal axes of the conventional cell.", "The remaining notes are on the crystal's structure and ground state.", "A real form can lie above another if it is made at high pressure or temperature. DFT can also misrank two forms, as r²SCAN puts rutile above anatase, and hcp Co above bcc.", "In our tests on oxides, the gap in r²SCAN with a U missed measured ones by 0.5 eV on average, and was about as often too wide as too narrow.", "r²SCAN+U can choose the wrong magnetic order, or give one to a crystal that really has none."], "caution": "Some of these results are doubtful; see the notes after them.", "structure": {"cell": {"a": 5.096, "b": 8.803, "c": 9.523}, "sites": [["Fe", "4a", 0.185, 0.1493, 0], ["Fe", "4a", 0.1841, 0.4665, 0.2045], ["Fe", "4a", 0.1939, 0.8404, 0.1932], ["Fe", "4a", 0.1985, 0.1523, 0.4177], ["O", "4a", 0.0143, 0.0131, 0.5705], ["O", "4a", 0.0232, 0.6734, 0.0741], ["O", "4a", 0.0311, 0.3313, 0.0655], ["O", "4a", 0.1491, 0.8319, 0.8303], ["O", "4a", 0.1499, 0.5024, 0.8011], ["O", "4a", 0.152, 0.1616, 0.8045]], "relaxed_in": "r²SCAN+U (U = 2.5 eV on Fe)", "starting_structure": "a measured one from the Crystallography Open Database"}, "values": {"conductivity_W_per_m_K": 2.3, "conductivity_by_axis_W_per_m_K": {"a": 2.8, "b": 2.2, "c": 1.9}, "isotopically_pure_conductivity_W_per_m_K": 2.3, "conductivity_in_100_nm_grains_W_per_m_K": 2.1, "conductivity_by_axis_within_one_100_nm_grain_W_per_m_K": {"a": 2.5, "b": 2.0, "c": 1.8}, "frequency_below_which_heat_is_carried_in_100_nm_grains_cm-1": {"50%": 68, "90%": 236}, "percent_of_heat_by_the_lowest_three_branches_in_100_nm_grains": 65, "lattice_thermal_diffusivity_mm2_per_s": 0.64, "isochoric_heat_capacity_MJ_per_m3_K": 3.6, "heat_carriers": {"median_free_path_nm": 11, "median_speed_km_per_s": 3.2, "median_lifetime_ps": 3.5, "percent_of_heat_capacity_that_carries_half_the_heat": 0.44}, "frequency_below_which_heat_is_carried_cm-1": {"50%": 62, "90%": 211}, "percent_of_heat_by_frequency_cm-1": {"0 to 50": 29, "50 to 100": 47, "100 to 150": 6, "150 to 200": 7, "200 to 250": 3, "250 to 300": 2, "300 to 350": 2, "over 350": 4}, "percent_of_heat_by_branch": {"1": 24, "2": 32, "3": 15, "4": 3, "5": 5, "6": 1, "7 to 120": 21}, "modes_that_carry_the_most_heat": [{"branch": 3, "at": "q = (1/7, 0, 0)", "equivalent_wavevectors": 2, "frequency_cm-1": 72, "speed_km_per_s": 7.3, "lifetime_ps": 4.2, "percent_of_heat": 5.8}, {"branch": 3, "at": "q = (0, 1/5, 0)", "equivalent_wavevectors": 2, "frequency_cm-1": 54, "speed_km_per_s": 6.9, "lifetime_ps": 5.5, "percent_of_heat": 5.1}, {"branch": 2, "at": "q = (1/7, 0, 0)", "equivalent_wavevectors": 2, "frequency_cm-1": 38, "speed_km_per_s": 3.9, "lifetime_ps": 12, "percent_of_heat": 4.9}, {"branch": 2, "at": "q = (0, 1/5, 0)", "equivalent_wavevectors": 2, "frequency_cm-1": 30, "speed_km_per_s": 3.9, "lifetime_ps": 15, "percent_of_heat": 4.5}, {"branch": 2, "at": "q = (1/7, 0, 1/3)", "equivalent_wavevectors": 4, "frequency_cm-1": 55, "speed_km_per_s": 3.5, "lifetime_ps": 6.3, "percent_of_heat": 4.0}, {"branch": 2, "at": "q = (1/7, 1/5, 0)", "equivalent_wavevectors": 4, "frequency_cm-1": 45, "speed_km_per_s": 3.6, "lifetime_ps": 6.3, "percent_of_heat": 3.5}, {"branch": 2, "at": "q = (1/7, 1/5, 1/3)", "equivalent_wavevectors": 8, "frequency_cm-1": 61, "speed_km_per_s": 3.2, "lifetime_ps": 3.9, "percent_of_heat": 3.5}, {"branch": 1, "at": "q = (1/7, 1/5, 1/3)", "equivalent_wavevectors": 8, "frequency_cm-1": 58, "speed_km_per_s": 3.2, "lifetime_ps": 3.5, "percent_of_heat": 3.2}], "heat_capacity_weighted_anharmonic_linewidth_percent_of_frequency": 5.8, "cubic_forces_at_classical_thermal_displacements_percent_of_harmonic": 23, "four_phonon_percent_of_heat_carrying_phonons_scattering": 27, "tunnelling_percent_of_conductivity": 45}, "ground_state": {"method": "r²SCAN+U", "program": "dft", "energy_above_hull_meV_per_atom": 34, "magnetic_order": "ferrimagnetic"}, "notes_on_the_results": {"notes": ["The conductivity would be 27% higher without four-phonon scattering, and unchanged in the relaxation-time approximation.", "Our own correction for the longest sound waves, which phono3py's mesh samples poorly, gives 11% of the conductivity.", "The grains' walls are taken to scatter every phonon. The conductivity in grains includes 1.1 W/(m K) of tunnelling, which was calculated again with the walls' scattering added to the modes' widths. The values by axis within one grain include tunnelling.", "Tunnelling isn't calculated again for the mean values without four-phonon scattering and with one isotope of each element, but is held at 1.1 W/(m K).", "By the fitted force constants, the lowest optical mode at Γ is 82 cm⁻¹, moving the atoms mostly along a, with 71% of its kinetic energy on Fe (24% on Fe1 and 21% on Fe2) and 29% on O; and the lowest mode of the waves that double the cell, at q = (0, 0, 1/2), is 53 cm⁻¹, moving the atoms mostly along a, with 71% of its kinetic energy on Fe (20% on Fe1 and 19% on Fe2) and 29% on O. A mode can be low because its atoms are heavy, so these shares needn't show which atom is held most loosely.", "At 600 K its phonons are strongly damped. Heat then also shifts their frequencies, which is left out, and can change the value by a third or more.", "A separate calculation of its harmonic spectrum, by frozen waves, found no imaginary mode at its own wavevectors.", "The remaining notes are on the crystal's structure and ground state.", "The crystal lies 34 meV per atom above another structure of this formula, a measured one (COD 2101167) in space group R-3c.", "A non-collinear magnetic order, of which none was calculated, is likely to be lower."]}, "run_times": {"this_property": ["Drawing of randomly displaced supercells: 5 s on 4 vCPUs (AMD EPYC).", "r²SCAN+U single point, 74 runs (spin-polarised): from 30 s (120 atoms, 3 k-points) to 3.1 min (200 atoms, 6 k-points) on 16 vCPUs (AMD EPYC), summing to 94 min.", "PBEsol+U single point (40 atoms, 24 k-points, spin-polarised): 42 s on 4 vCPUs (AMD EPYC).", "PBEsol+U single point (40 atoms, 90 k-points, spin-polarised): 47 s on 16 vCPUs (AMD EPYC).", "PBEsol+U relaxation (40 atoms, 24 k-points, spin-polarised, 5 steps): 36 s on 16 vCPUs (AMD EPYC).", "PBEsol+U single point with band energies, 2 runs (40 atoms, 90 k-points, spin-polarised): 64 s (bands at 37 k-points) and 69 s (bands at 26 k-points) on 16 vCPUs (AMD EPYC).", "PBEsol+U DFPT permittivity and Born charges with their ground state (40 atoms, 54 k-points, further k-points of its own for the field's response, spin-polarised): 97 s on 16 vCPUs (AMD EPYC).", "phono3py and FourPhonon, phonon Boltzmann transport with three-phonon scattering and randomly sampled four-phonon processes, after a fit of force constants to given forces (40 atoms, 105 three-phonon q-points): 14 min on 16 vCPUs (AMD EPYC).", "Together these used 30 vCPU-hours."]}}